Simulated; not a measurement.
{"formula": "Sr3Fe2O5", "space_group": "Immm", "property": "magnetocrystalline anisotropy and orbital moments", "method": {"name": "r²SCAN with spin–orbit coupling, by second variation with a local stand-in for r²SCAN's exchange–correlation kernel in the spins' response", "program": "dft", "known_error": "On insulators with first-row d³ or high-spin d⁵ ions in our tests, it missed the measured anisotropy by up to 0.35 meV per magnetic atom."}, "notes": ["Orbital moments are means over a site's atoms, within atomic spheres, in second variation, and positive where parallel to the atom's spin.", "The finest k-mesh has 480 points, with 162 empty bands and a smearing of 0.05 eV.", "The anisotropy is for 0 K, and includes the dipolar energy. We haven't tested the orbital moments against measurements.", "An element's sites are numbered as they come in the structure.", "The remaining notes are on the crystal's structure and ground state.", "In our tests on oxides, the gap in r²SCAN with a U missed measured ones by 0.5 eV on average, and was about as often too wide as too narrow.", "r²SCAN+U can choose the wrong magnetic order, or give one to a crystal that really has none."], "caution": "The crystal's structure or ground state is in some doubt; see the notes after the results.", "values": {"anisotropy_constant_MJ_per_m3": 0.0085, "anisotropy_energy_meV_per_magnetic_atom": 0.0038, "hard_axis": "a", "direction_is_clear_of_the_known_error": false, "orbital_moments_μB": {"spins along c": {"Fe": 0.041}, "spins along b": {"Fe": 0.041}}}, "structure": {"cell": {"a": 3.501, "b": 3.971, "c": 20.941}, "sites": [["Sr", "2a", 0, 0, 0], ["Sr", "4i", 0, 0, 0.1878], ["Fe", "4i", 0, 0, 0.4036], ["O", "2c", 0.5, 0.5, 0], ["O", "4i", 0, 0, 0.3073], ["O", "4j", 0.5, 0, 0.0956]], "relaxed_in": "r²SCAN+U (U = 2.5 eV on Fe)", "starting_structure": "a calculated one from the Materials Project"}, "ground_state": {"method": "r²SCAN+U", "program": "dft", "energy_above_hull_meV_per_atom": 15, "magnetic_order": "antiferromagnetic"}, "notes_on_the_results": {"notes": ["In the calculated order, spins are opposed in all of the Fe–Fe pairs at 3.50 Å and in all at 3.97 Å. The real crystal's pattern can be another.", "Spin–orbit coupling is added to the collinear state by second variation. In r²SCAN the spin moments within atomic spheres are Fe ±3.32, O2 ±0.10 μB. This calculation leaves out the U, so its moments and gap differ from the ground state's. Without spin–orbit coupling, and on a rough k-mesh, the gap is about 1.0 eV.", "The easiest direction comes out as c. Spins along b cost 0.004 meV per magnetic atom more, and along a, the hardest, 1.140. The barrier between the first two is K = 0.008 MJ/m³. K is less than semilocal functionals usually miss by in an insulator, so which direction is easier isn't settled. The order has less symmetry than the crystal, and this is for the domain whose spins are reversed by the shortest step along [1 −1 1] and kept by that along [111].", "In meV per magnetic atom, the energy along b less that along c is made of −0.0152 from spin–orbit coupling in second variation and +0.0190 from the dipolar fields of every atom's moment, an anion's too (without a sample's shape). Half the change in each element's spin–orbit energy is Sr +0.0034, Fe −0.0166, O −0.0021. That splits what two elements cause together equally between them, and would add up to the first part if second order were exact.", "The remaining notes are on the crystal's structure and ground state.", "The lowest calculated mixture of competing phases rests on the fitted energy of Fe, with which that metal's compounds are usually off by 0.1 eV for each of its atoms, and seldom by over 0.3. Alloys and other metal-rich compounds of Fe are left out in r²SCAN+U, and one of them might lower the mixture."]}, "run_times": {"this_property": ["r²SCAN single point with force-theorem magnetic anisotropy, 3 runs (20 atoms, spin-polarised): from 27 s (40 k-points) to 4.2 min (60 k-points, 480-point k-mesh for the non-self-consistent bands) on 16 vCPUs, summing to 5.4 min.", "pymatgen, Ewald sums of magnetic dipoles: 1 s on 4 vCPUs (AMD EPYC).", "Together these used 87 vCPU-minutes."]}}